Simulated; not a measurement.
{"formula": "LaYbAl3O7", "space_group": "P2_1", "property": "electric field gradients and quadrupole couplings", "method": {"name": "r²SCAN", "program": "dft", "known_error": "In our tests on 74 crystals, 83 quadrupole couplings of various elements lay typically 10% from the measured ones, and within 25% four times in five, though small ones can be far off."}, "notes": ["The gradients are for atoms at rest. Vzz is the tensor's principal value of largest size. A coupling is the size of eQVzz/h, for the isotope's tabulated quadrupole moment Q (Stone, IAEA, INDC(NDS)-0833, 2021). A site's number counts its element's sites in the structure's order.", "Spin–orbit coupling is left out, which can move the gradients at and beside Yb. In our tests it moved some heavy elements' by next to nothing, and Bi's in Bi₂Se₃ by over half.", "The remaining notes are on the crystal's structure and ground state.", "r²SCAN binds trivalent Yb too weakly, by about 0.6 eV for each Yb atom beyond its usual error, and divalent YbCl₂ by 0.4, in our tests against measurement."], "caution": "Some of these results are doubtful; see the notes after them.", "structure": {"cell": {"a": 5.163, "b": 7.811, "c": 7.795, "beta": 90.22}, "sites": [["La", "2a", 0.0043, 0, 0.0962], ["Yb", "2a", 0.0208, 0.3228, 0.4175], ["Al", "2a", 0.4589, 0.8057, 0.8852], ["Al", "2a", 0.4643, 0.5181, 0.5984], ["Al", "2a", 0.5004, 0.1609, 0.7567], ["O", "2a", 0.1998, 0.0169, 0.3912], ["O", "2a", 0.2053, 0.2985, 0.1084], ["O", "2a", 0.3053, 0.0034, 0.8512], ["O", "2a", 0.2999, 0.7396, 0.0766], ["O", "2a", 0.3109, 0.3282, 0.6715], ["O", "2a", 0.3152, 0.5592, 0.4006], ["O", "2a", 0.3203, 0.6717, 0.732]], "relaxed_in": "r²SCAN", "starting_structure": "a guess, made by putting other elements into another crystal's structure, and relaxing or resizing it with learned potentials"}, "values": {"sites": {"La": {"Vzz_1e21_V_per_m2": -17.4, "asymmetry": 0.27, "isotope": "139La", "quadrupole_coupling_size_MHz": 86.7, "highest_NQR_line_MHz": 18.4}, "Yb": {"Vzz_1e21_V_per_m2": null}, "Al1": {"Vzz_1e21_V_per_m2": -1.86, "asymmetry": 0.54, "Vzz_axis": "towards a neighbouring O", "isotope": "27Al", "quadrupole_coupling_size_MHz": 6.6, "highest_NQR_line_MHz": 1.88}, "Al2": {"Vzz_1e21_V_per_m2": -1.87, "asymmetry": 0.46, "Vzz_axis": "towards a neighbouring O", "isotope": "27Al", "quadrupole_coupling_size_MHz": 6.63, "highest_NQR_line_MHz": 1.92}, "Al3": {"Vzz_1e21_V_per_m2": 0.83, "asymmetry": 0.37, "Vzz_axis": "at 76° to its shortest bond (to O)", "isotope": "27Al", "quadrupole_coupling_size_MHz": 2.93, "highest_NQR_line_MHz": 0.857}, "O1": {"Vzz_1e21_V_per_m2": 1.07, "asymmetry": 0.34, "isotope": "17O", "quadrupole_coupling_size_MHz": 0.661, "highest_NQR_line_MHz": 0.194}, "O2": {"Vzz_1e21_V_per_m2": 1.76, "asymmetry": 0.26, "isotope": "17O", "quadrupole_coupling_size_MHz": 1.09, "highest_NQR_line_MHz": 0.322}, "O3": {"Vzz_1e21_V_per_m2": -1.57, "asymmetry": 0.81, "isotope": "17O", "quadrupole_coupling_size_MHz": 0.973, "highest_NQR_line_MHz": 0.265}, "O4": {"Vzz_1e21_V_per_m2": -1.36, "asymmetry": 0.77, "isotope": "17O", "quadrupole_coupling_size_MHz": 0.845, "highest_NQR_line_MHz": 0.232}, "O5": {"Vzz_1e21_V_per_m2": 1.37, "asymmetry": 0.85, "isotope": "17O", "quadrupole_coupling_size_MHz": 0.846, "highest_NQR_line_MHz": 0.229}, "O6": {"Vzz_1e21_V_per_m2": -1.88, "asymmetry": 0.8, "isotope": "17O", "quadrupole_coupling_size_MHz": 1.16, "highest_NQR_line_MHz": 0.318}, "O7": {"Vzz_1e21_V_per_m2": -1.01, "asymmetry": 0.77, "isotope": "17O", "quadrupole_coupling_size_MHz": 0.624, "highest_NQR_line_MHz": 0.171}}}, "ground_state": {"method": "r²SCAN", "program": "dft", "energy_above_hull_meV_per_atom": 22, "magnetic_order": "none"}, "notes_on_the_results": {"notes": ["In 10²¹ V/m², Vzz comes out as −19.0 (asymmetry 0.38) at Yb. That isn't given as a value, since the f shell may be partly filled, and this calculation can't be relied on for which of its orbitals are filled.", "By Löwdin's projections, Al1's p orbital along the axis of Vzz holds 0.44 electrons, and the two across it 0.41 each on average; Al2's p orbital along the axis of Vzz holds 0.44 electrons, and the two across it 0.41 each on average; Al3's p orbital along the axis of Vzz holds 0.40 electrons, and the two across it 0.41 each on average. These counts move charge from anions to cations, so they compare only between sites with like neighbours, and to about 0.03 electron. In our tests an imbalance of under 0.2 electron followed the gradient poorly.", "At La, O1, O2, O3, O4, O5, O6 and O7, a coarser mesh of k-points may change the gradient by up to a quarter, or by 0.04 × 10²¹ V/m² where it is small.", "Where the asymmetry is near 1, Vzz's sign and axis say little.", "The remaining notes are on the crystal's structure and ground state.", "r²SCAN puts ytterbium's filled 4f states too high, which often closes a gap. In that functional the crystal's electrons nearly fill whole bands, so the real one may well be a semiconductor.", "Spin–orbit coupling takes the ground state's density of states at the Fermi level from 0.16 to 1.74 per eV per atom. So large a change may come from a sharp peak, and is then unreliable."]}, "run_times": {"this_property": ["r²SCAN single point with electric field gradients, 2 runs (24 atoms): 45 s (300 k-points) and 2.2 min (576 k-points) on 16 vCPUs.", "r²SCAN single point (24 atoms, 300 k-points): 80 s on 16 vCPUs (Intel Xeon).", "Together these used 69 vCPU-minutes."]}}